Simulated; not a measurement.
{"formula": "C10H11ClN2OS", "space_group": "P-1", "property": "relaxed structure and formation energy", "method": {"name": "r²SCAN+rVV10", "program": "dft", "known_error": "On molecular and organic crystals with hydrogen in our tests, none with a Hubbard U, it put 14 formation energies 0.1 eV per atom below their measured enthalpies, and made volumes 5% too small, on average. Its competing phases and elements may have used any of our builds. Put on one zero, their energies agreed within 0.13 meV per atom in nine of ten, but about one magnetic run in fifty ended in another state."}, "notes": ["The hull is built from a list of measured and predicted phases of these elements, in the same method. Most of those were relaxed by a learned potential and then loosely by DFT, which in a few left the potential's cell as it was.", "The formation energy leaves out zero-point energy, which matters with so much hydrogen, and in our tests those of compounds rich in N–H bonds lay 0.06 to 0.19 eV per atom below their measured enthalpies.", "The cohesive energy is relative to free atoms, and not to free molecules.", "An organic compound can lie far above the hull and still keep, since its bonds change only over high barriers.", "The groups are judged by their atoms' distances, and leave out bonds to metals.", "A label such as C1 counts that element's sites, in the structure's order.", "The formation energy is relative to graphite, H₂ molecules, O₂ molecules, N₂ molecules, orthorhombic S₈ and Cl₂ molecules.", "Our list of phases has no other structure of this formula, so none was compared.", "In a crystal of molecules, the gap in r²SCAN+rVV10 was typically 35 to 45% narrower than by G₀W₀ in our tests."], "structure": {"cell": {"a": 5.744, "b": 10.104, "c": 10.34, "alpha": 111.51, "beta": 101.25, "gamma": 97.17}, "sites": [["C", "2i", 0.0296, 0.4804, 0.1925], ["C", "2i", 0.0561, 0.7775, 0.9545], ["C", "2i", 0.1145, 0.6584, 0.8561], ["C", "2i", 0.1159, 0.0689, 0.7566], ["C", "2i", 0.1496, 0.244, 0.9977], ["C", "2i", 0.2357, 0.5005, 0.1447], ["C", "2i", 0.2964, 0.3819, 0.0471], ["C", "2i", 0.336, 0.2742, 0.3618], ["C", "2i", 0.3906, 0.8954, 0.7113], ["C", "2i", 0.4538, 0.7852, 0.586], ["H", "2i", 0.0195, 0.4262, 0.7337], ["H", "2i", 0.1684, 0.8859, 0.995], ["H", "2i", 0.1427, 0.9316, 0.5618], ["H", "2i", 0.1814, 0.1874, 0.2903], ["H", "2i", 0.2742, 0.6742, 0.818], ["H", "2i", 0.3467, 0.6091, 0.1825], ["H", "2i", 0.2928, 0.6979, 0.5218], ["H", "2i", 0.3552, 0.0811, 0.9335], ["H", "2i", 0.3842, 0.3439, 0.3079], ["H", "2i", 0.456, 0.3946, 0.0081], ["H", "2i", 0.4992, 0.161, 0.4829], ["O", "2i", 0.4885, 0.9227, 0.8374], ["N", "2i", 0.2164, 0.1237, 0.898], ["N", "2i", 0.2107, 0.9607, 0.6704], ["S", "2i", 0.1164, 0.8765, 0.321], ["Cl", "2i", 0.2335, 0.3843, 0.5113]], "relaxed_in": "r²SCAN+rVV10", "before_relaxation": {"source": "a measured one from the Crystallography Open Database", "space_group": "P-1", "cell": {"a": 5.809, "b": 10.467, "c": 10.66, "alpha": 112.81, "beta": 101.86, "gamma": 95.48}, "sites": [["C", "2i", 0.021, 0.4671, 0.1872], ["C", "2i", 0.05, 0.7804, 0.9588], ["C", "2i", 0.1101, 0.6653, 0.8609], ["C", "2i", 0.1231, 0.0748, 0.7557], ["C", "2i", 0.1459, 0.2414, 0.9931], ["C", "2i", 0.2163, 0.4875, 0.1393], ["C", "2i", 0.2797, 0.3742, 0.0418], ["C", "2i", 0.3405, 0.2689, 0.364], ["C", "2i", 0.3921, 0.9009, 0.7098], ["C", "2i", 0.4578, 0.7933, 0.5876], ["H", "2i", 0.0221, 0.4565, 0.7476], ["H", "2i", 0.1404, 0.8707, 0.9913], ["H", "2i", 0.1587, 0.9386, 0.5814], ["H", "2i", 0.2091, 0.1935, 0.2967], ["H", "2i", 0.2421, 0.6787, 0.8275], ["H", "2i", 0.3066, 0.5779, 0.1724], ["H", "2i", 0.3191, 0.7185, 0.5304], ["H", "2i", 0.3219, 0.0846, 0.9247], ["H", "2i", 0.3931, 0.3244, 0.3167], ["H", "2i", 0.4128, 0.388, 0.0094], ["H", "2i", 0.4968, 0.1623, 0.4707], ["O", "2i", 0.4848, 0.9262, 0.8328], ["N", "2i", 0.2153, 0.1243, 0.8934], ["N", "2i", 0.2177, 0.9674, 0.6708], ["S", "2i", 0.1004, 0.8677, 0.3195], ["Cl", "2i", 0.2381, 0.3782, 0.508]]}}, "values": {"formation_energy_eV_per_atom": -0.164, "energy_above_hull_meV_per_atom": 215, "cohesive_energy_eV_per_atom": 4.77, "band_gap_eV": 3.16, "gap_is_direct": false, "least_direct_gap_eV": 3.22, "density_g_per_cm3": 1.51, "volume_Å3_per_atom": 10.28, "magnetic_order": "none", "covalent_groups_of_non_metals_per_formula_unit": {"C10H11ClN2OS": 1}, "dimensions_of_bonding": 0, "is_polar": false, "nearest_neighbours_Å": {"H–N": 1.02, "C–H": 1.08, "C–O": 1.23, "C–N": 1.33, "C–C": 1.39, "C–S": 1.68, "C–Cl": 1.8}, "neighbours": {"C1, C2, C3, C6 and C7": "1 H at 1.08 Å and 2 C at 1.39 Å (C–C–C 119 to 120°)", "C4": "2 N at 1.33 and 1.38 Å (117° apart) and 1 S at 1.68 Å", "C5": "2 C at 1.39 Å and 1 N at 1.43 Å", "C8": "2 H at 1.09 Å (109° apart), 1 C at 1.51 Å and 1 Cl at 1.80 Å (C–C–Cl 110°)", "C9": "1 O at 1.23 Å, 1 N at 1.37 Å and 1 C at 1.51 Å", "C10": "2 H at 1.09 and 1.10 Å (107° apart) and 2 C at 1.51 Å (C–C–C 111°)", "H1, H2, H4, H5, H6, H7, H9, H10 and H11": "1 C at 1.08 to 1.10 Å", "H3": "1 N at 1.03 Å, facing 1 S at 2.31 Å (N–H···S 162°)", "H8": "1 N at 1.02 Å, facing 1 O at 1.89 Å (N–H···O 132°)", "O": "1 C at 1.23 Å", "N1 and N2": "1 H at 1.02 to 1.03 Å and 2 C at 1.33 to 1.43 Å (C–N–C 123 to 128°)", "S": "1 C at 1.68 Å", "Cl": "1 C at 1.80 Å"}, "lowest_mixture_of_other_formulas": [{"formula": "C", "share_of_atoms": 0.375}, {"formula": "NH4Cl", "space_group": "P-43m", "share_of_atoms": 0.231, "formation_energy_eV_per_atom": -0.706, "structure_is_from": "the Materials Project"}, {"formula": "(NH4)2S", "space_group": "Fm-3m", "share_of_atoms": 0.159, "formation_energy_eV_per_atom": -0.377, "structure_is_from": "OQMD"}, {"formula": "H2O", "space_group": "R-3", "share_of_atoms": 0.115, "formation_energy_eV_per_atom": -1.067, "structure_is_from": "the Materials Project"}, {"formula": "(NH4)2S5", "space_group": "P2_1/c", "share_of_atoms": 0.072, "formation_energy_eV_per_atom": -0.3, "structure_is_from": "the Materials Project"}, {"formula": "CH4", "space_group": "I-43m", "share_of_atoms": 0.048, "formation_energy_eV_per_atom": -0.258, "structure_is_from": "the Materials Project"}], "energy_above_that_mixture_meV_per_atom": 215}, "measured": ["Measured at 298 K: a = 5.809 Å, b = 10.467 Å, c = 10.660 Å, α = 112.81°, β = 101.86° and γ = 95.48° (Othman et al., Acta Crystallographica E, 2010; COD 2225219). The relaxed volume is 6.8% smaller. In the measured cell, the relaxed fractional coordinates put every atom but H within 0.16 Å of its measured place, and every H within 0.35 Å. A measured place of H is often rough, above all where it was found with X-rays, which hardly see H and put it too near the atom that it is bonded to."], "notes_on_the_results": {"notes": ["DFT reaches this structure both by itself and after a learned potential has taken the relaxation's first steps. No distortion of lower symmetry was looked for, except any that an order of spins or orbitals brings, so the crystal may be unstable against one.", "Its volume ends 7% smaller than in the measured structure from which it began. The calculation leaves out thermal and zero-point expansion.", "The strongest bonds, judged by their lengths, form separate C₁₀H₁₁ON₂SCl groups, and the shortest contact between those is H–H at 2.20 Å. Between atoms other than H it is O–O at 3.11 Å.", "No moments survive from a start with parallel spins.", "The band gap is indirect, from Γ to the zone-boundary point k = (0.5, 0, −0.5). The least direct gap lies at a point near k = (0.46, 0.15, −0.34). Here k is in the reciprocal axes of the conventional cell."]}, "run_times": {"relaxation_and_ground_state": ["The learned potential PET-MAD, first guess at the structure, which DFT may not use (52 atoms): 22 s on 4 vCPUs (Intel Xeon).", "r²SCAN+rVV10 single point, 2 runs (52 atoms, 16 k-points, spin-polarised): 11 to 12 s each on 16 vCPUs (AMD EPYC).", "r²SCAN+rVV10 relaxation, 3 runs (52 atoms): from 18 s (12 k-points, 10 steps) to 32 s (16 k-points, 14 steps) on 16 vCPUs (AMD EPYC), summing to 80 s.", "r²SCAN+rVV10 single point with band energies, 3 runs (52 atoms, 24 k-points): from 14 s (bands at 30 k-points) to 22 s (bands at 84 k-points) on 16 vCPUs (AMD EPYC), summing to 54 s.", "Together these used 43 vCPU-minutes."]}}